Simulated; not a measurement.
{"formula": "MgSiAs2", "space_group": "I-42d", "property": "point defect", "of": {"defect": "As on Si's site"}, "method": {"name": "r²SCAN supercell at one k-point, searched from several starting structures in PBEsol, corrected for its size, and set against HSE06's band edges", "program": "VASP 6.6.1, with our DFT code for the band edges and the permittivity, and pydefect 0.10.1 for the correction", "known_error": "This sort of defect wasn't checked systematically, but donors' levels deeper than 0.1 eV were 0.4 eV from measured ones on average, and anion vacancies' 0.6 eV; formation energies were 0.5 eV off for Schottky and Frenkel pairs, nearly all in halides, and a like calculation of neutral oxygen vacancies was 0.8 eV off."}, "notes": ["Charges from +1 to −3 were calculated, in a supercell of 48 atoms whose images lie 10.8 Å apart. There, at one k-point, VASP relaxed 19 defect structures with PBEsol, and then, with r²SCAN, the best at each charge that the defect held. A relaxation stops, often at its first step in the second functional, once it is predicted to gain under 4 meV more in the first or 8 meV in the second, and that gain is counted. One that runs out of steps may have up to 50 meV left. The size correction (after Kumagai and Oba) uses a static permittivity of 10.7 to 11.0 by axis.", "Only the nearest neighbours are listed, so longer bonds may be left out.", "The remaining notes are on the crystal's structure and ground state.", "The gap in r²SCAN is typically 20 to 30% too narrow, by our tests."], "caution": "Some of these results are doubtful; see the notes after them.", "values": {"host_band_gap_eV": 1.81, "stable_charges": [1, 0, -1], "transition_levels": [{"charges": "+1/0", "above_valence_band_eV": 1.19, "below_conduction_band_eV": 0.62}, {"charges": "0/-1", "above_valence_band_eV": 1.62, "below_conduction_band_eV": 0.19}], "formation_energy_with_fermi_level_at_valence_band_top_eV": {"+1": 0.1, "0": 1.29, "-1": 2.91, "-2": 5.14}, "formation_energy_with_fermi_level_in_mid_gap_eV": 1.01, "growth_for_these_energies": {"favours_the_defect": "most", "chemical_potentials_from_elements_at_0_K_eV": {"As": -0.06, "Si": -0.28}, "in_equilibrium_with": ["solid Mg₃As₂ from the Materials Project", "solid MgAs₄ from the Materials Project"]}, "opposite_growth": {"chemical_potentials_from_elements_at_0_K_eV": {"As": -0.27, "Si": 0.0}, "in_equilibrium_with": ["elemental Si", "solid Mg₃As₂ from the Materials Project"], "adds_to_formation_energy_eV": 0.49}, "unpaired_electrons": {"+1": 0, "0": 1, "-1": 0}, "capture_of_a_carrier": {"charge_before": 0, "captures": "hole", "zero_phonon_line_eV": 1.19, "relaxation_energy_eV": 0.18, "mean_phonon_energy_meV": 29, "huang_rhys_factor": 6.0, "classical_barrier_to_nonradiative_capture_eV": 1.45, "emission_peak_if_radiative_eV": 1.01, "emission_width_at_300_K_eV": 0.24}}, "structure": {"cell": {"a": 5.917, "c": 10.686}, "sites": [["Mg", "4a", 0, 0, 0], ["Si", "4b", 0, 0, 0.5], ["As", "8d", 0.2865, 0.25, 0.125]], "relaxed_in": "r²SCAN", "starting_structure": "a calculated one from the Materials Project"}, "ground_state": {"method": "r²SCAN", "program": "our DFT code", "energy_above_hull_meV_per_atom": 0, "magnetic_order": "none"}, "notes_on_the_results": {"notes": ["Aligned by the mean electrostatic potential, HSE06's valence-band top lies 0.22 eV below r²SCAN's, and its conduction-band bottom 0.07 eV above r²SCAN's, whose gap is 1.52 eV with the supercell's settings. Unless it is said below, a deep level stays put while those edges move, so its depth changes by that edge's shift.", "At a charge of +1, it has 4 As at 2.45 Å, where Si had 4 As at 2.36 Å. At a charge of 0, with one unpaired electron and 78% of the atoms' spin on five As, it has 4 As at 2.51 Å, where Si had 4 As at 2.36 Å. At a charge of −1, it has 3 As at 2.44 Å and 1 Mg at 2.92 Å, where Si had 4 As at 2.36 Å, and lies 1.4 Å off the site.", "At a charge of 0 the defect can capture a hole from the valence-band top, which frees 1.19 eV. The atoms then move, by 2.1 amu^½ Å in mass-weighted distance, and give 0.18 eV to phonons, so the emission peaks at 1.01 eV. Of that relaxation, 0.04 eV is the correction for the cell's size, mostly for the ions' polarisation beyond it. The motion and its forces are only those within the cell. By the forces that set off that motion, the phonons' mean energy is 29 meV, and so the Huang–Rhys factor is 6.0. That makes the band 0.17 eV wide at half its height in the cold, and 0.24 eV at 300 K. The two states' parabolas cross 1.4 eV up, which is the classical barrier to capture without light. Any error in HSE06's gap passes into these energies. Stiff modes rule the phonons' mean energy, so the Huang–Rhys factor is a lower bound. In our tests in GaN, this method's emission peaks were 0.15 to 0.9 eV too low.", "These further numbers aren't settled. At a charge of 0 the search for a trapped electron found one that is bound by 0.77 eV, but only 19% of it lies on its leading atom. The distortion that traps the electron costs 0.17 eV, so that its light would peak at 0.87 eV.", "With the Fermi level at the valence-band top, the formation energy is 7.64 eV at a charge of −3. By these runs that charge is never stable, and in a larger cell the defect may not keep it."]}, "run_times": {"this_property": ["Our DFT code, r²SCAN single point (8 atoms, 75 k-points): 7 s on 4 vCPUs (Intel Xeon).", "Our DFT code, HSE06 single point with band energies (8 atoms, 75 k-points, bands at 3 k-points): 53 s on 16 vCPUs (Intel Xeon).", "Our DFT code, r²SCAN single point with band energies (8 atoms, 5×5×5 k-mesh, bands at 4 k-points): 11 s on 4 vCPUs (Intel Xeon).", "Our DFT code, r²SCAN DFPT Γ-point phonons, permittivity and Born charges with their ground state (8 atoms, 75 k-points, 144-point k-mesh for the field's response in a reduced basis): 3.8 min on 16 vCPUs (Intel Xeon).", "pydefect, finite-size charge corrections, 26 runs: 2 to 4 s each on 4 vCPUs, summing to 73 s.", "Its runs, timed or not, include those on the perfect crystal, and any on an element, but not those behind its hull of competing phases."]}}